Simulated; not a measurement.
{"formula": "Pd2Pt7CuSb2", "space_group": "Cmmm", "property": "Bader charges", "method": {"name": "r²SCAN, with Bader's analysis of the density", "program": "our DFT code", "known_error": "In our tests on over 100 crystals, our DFT code's and VASP's mean charges of an element differed by 0.01 e in the median, and by about 0.3 e at most, in perchlorates, where our DFT code's match a calculation with all the electrons."}, "notes": ["Sites are numbered by element in the order of the structure's list, and are given only where an element's atoms differ by 0.05 e or more.", "A Bader charge is not an oxidation state: in a salt it's usually smaller, and in an alloy it also counts how the atoms share the space.", "Our own script averages the atoms' charges, and gives any maximum of the density on a bond between two like atoms of a non-metal or metalloid to those atoms.", "Electrons between the atoms, as in an electride, count as an atom's unless the density has a maximum there.", "The values leave out spin–orbit coupling."], "values": {"mean_charges_e": {"Pd": -0.13, "Pt": -0.28, "Cu": 0.47, "Sb": 0.89}, "charges_of_unlike_sites_e": {"Pt1": -0.14, "Pt2": -0.31, "Pt3": -0.31}, "mean_basin_volumes_Å3": {"Pd": 15.5, "Pt": 17.3, "Cu": 10.2, "Sb": 16.4}}, "structure": {"cell": {"a": 5.536, "b": 5.69, "c": 12.367}, "sites": [["Pd", "4k", 0, 0, 0.315], ["Pt", "2a", 0, 0, 0], ["Pt", "4j", 0, 0.2482, 0.5], ["Pt", "8m", 0.25, 0.25, 0.1519], ["Cu", "2b", 0.5, 0, 0], ["Sb", "4l", 0, 0.5, 0.3118]], "relaxed_in": "r²SCAN", "starting_structure": "a calculated one from the Alexandria database"}, "ground_state": {"method": "r²SCAN", "program": "our DFT code", "energy_above_hull_meV_per_atom": 76, "magnetic_order": "none"}, "run_times": {"this_property": ["Our DFT code, r²SCAN single point with Bader charges (12 atoms, 486 k-points): 15 s on 16 vCPUs (AMD EPYC)."]}}